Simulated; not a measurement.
{"formula": "YbGa2Ge3", "space_group": "Cmc2_1", "property": "Bader charges", "method": {"name": "r²SCAN, with Bader's analysis of the density", "program": "our DFT code", "known_error": "In our tests on over 100 crystals, our DFT code's and VASP's mean charges of an element differed by 0.01 e in the median, and by about 0.3 e at most, in perchlorates, where our DFT code's match a calculation with all the electrons."}, "notes": ["Sites are numbered by element in the order of the structure's list, and are given only where an element's atoms differ by 0.05 e or more.", "A Bader charge is not an oxidation state: in a salt it's usually smaller, and in an alloy it also counts how the atoms share the space.", "Our own script averages the atoms' charges, and gives any maximum of the density on a bond between two like atoms of a non-metal or metalloid to those atoms.", "Electrons between the atoms, as in an electride, count as an atom's unless the density has a maximum there.", "The values leave out spin–orbit coupling.", "The remaining notes are on the crystal's structure and ground state.", "r²SCAN binds trivalent Yb too weakly, by about 0.6 eV for each Yb atom beyond its usual error, and divalent YbCl₂ by 0.4, in our tests against measurement. It also puts Yb's filled 4f levels too high, which narrows the gap of a compound of divalent Yb or closes it."], "caution": "The crystal's structure or ground state is in some doubt; see the notes after the results.", "values": {"mean_charges_e": {"Yb": 1.41, "Ga": 0.18, "Ge": -0.59}, "charges_of_unlike_sites_e": {"Ga1": 0.2, "Ga2": 0.31, "Ga3": 0.13, "Ga4": 0.1, "Ge1": -0.61, "Ge2": -0.47, "Ge3": -0.61, "Ge4": -0.56, "Ge5": -0.55, "Ge6": -0.75}, "mean_basin_volumes_Å3": {"Yb": 17.2, "Ga": 19.1, "Ge": 24.3}}, "structure": {"cell": {"a": 4.178, "b": 23.065, "c": 10.66}, "sites": [["Yb", "4a", 0, 0.0181, 0], ["Yb", "4a", 0, 0.301, 0.1845], ["Ga", "4a", 0, 0.1136, 0.4989], ["Ga", "4a", 0, 0.1511, 0.1271], ["Ga", "4a", 0, 0.2505, 0.8713], ["Ga", "4a", 0, 0.4852, 0.7454], ["Ge", "4a", 0, 0.0697, 0.2769], ["Ge", "4a", 0, 0.1406, 0.8938], ["Ge", "4a", 0, 0.222, 0.4787], ["Ge", "4a", 0, 0.294, 0.6587], ["Ge", "4a", 0, 0.4129, 0.3333], ["Ge", "4a", 0, 0.4281, 0.0945]], "relaxed_in": "r²SCAN", "starting_structure": "a measured one from the Crystallography Open Database"}, "ground_state": {"method": "r²SCAN", "program": "our DFT code", "energy_above_hull_meV_per_atom": 0, "magnetic_order": "none"}, "notes_on_the_results": {"notes": ["The remaining notes are on the crystal's structure and ground state.", "Spin–orbit coupling takes the ground state's density of states at the Fermi level from 0.18 to 1.07 per eV per atom. So large a change may come from a sharp peak, and is then unreliable."]}, "run_times": {"this_property": ["Our DFT code, r²SCAN single point with Bader charges (24 atoms, 192 k-points): 2.3 min on 16 vCPUs (Intel Xeon)."]}}